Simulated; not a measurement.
{"formula": "RhPtGe2", "space_group": "P2_1/m", "property": "plasma frequency and Fermi velocity", "method": {"name": "r²SCAN", "program": "The DFT code and BoltzTraP2 26.3.1", "known_error": "In our tests on 28 metals, its plasma frequencies missed the measured ones by 13% in the median and were mostly too high, most of all in the magnets Fe and FeSn, at 1.7 and 2.6 times the measured."}, "notes": ["BoltzTraP2 interpolated the bands from 444 irreducible k-points. The sums over the Fermi surface are at 300 K, without spin–orbit coupling. The plasma frequency is Drude's, unscreened. All electrons are taken to have one mean free path λ, which isn't calculated. Correlations that make electrons heavier are left out."], "structure": {"cell": {"a": 5.542, "b": 3.631, "c": 6.257, "beta": 90.32}, "sites": [["Rh", "2e", 0.0001, 0.25, 0.3005], ["Pt", "2e", 0.5009, 0.25, 0.2031], ["Ge", "2e", 0.1798, 0.25, 0.9198], ["Ge", "2e", 0.7006, 0.25, 0.5831]], "relaxed_in": "r²SCAN", "starting_structure": "a calculated one from the Open Quantum Materials Database"}, "values": {"plasma_frequency_eV": 3.93, "rms_fermi_velocity_1e5_m_per_s": 8.32, "resistivity_times_mean_free_path_1e-16_ohm_m2": 26.9, "lowest_plasma_frequency_eV": 2.79, "highest_plasma_frequency_eV": 5.36, "resistivity_times_mean_free_path_along_best_axis_1e-16_ohm_m2": 14.7, "resistivity_times_mean_free_path_along_worst_axis_1e-16_ohm_m2": 54.4}, "ground_state": {"method": "r²SCAN", "program": "dft", "energy_above_hull_meV_per_atom": 0, "magnetic_order": "none"}, "notes_on_the_results": {"notes": ["The plasma frequency is 5.36 eV along b, 3.15 at 6° from c and 2.79 at 6° from the normal to the bc plane, with a root mean square of 3.93. On their own k-mesh, these sums have 0.13 states per eV and atom at the Fermi level.", "The resistivity times λ is 14.7 × 10⁻¹⁶ Ω m² along b, 39.9 at 3° from c and 54.4 at 3° from the normal to the bc plane, with a harmonic mean of 26.9."]}, "run_times": {"this_property": ["r²SCAN single point with band energies, 3 runs (8 atoms, 360 k-points): from 11 s (bands at 155 k-points) to 16 s (bands at 444 k-points) on 16 vCPUs (AMD EPYC), summing to 40 s.", "BoltzTraP2, band interpolation and Boltzmann transport, 2 runs (8 atoms, 5 bands): 6 s (155 irreducible k-points) and 7 s (444 irreducible k-points) on 4 vCPUs (AMD EPYC).", "Together these used 12 vCPU-minutes."]}}